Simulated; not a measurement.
{"fragment": "CH3C(C)C(CH)(CH3)O", "formula": "C6H7O", "face": "Ru(0001)", "about": "Part of a network of reactions for the thermal atomic layer deposition of Ru on itself. The slab was cut from the crystal at rev-vdW-DF2's lattice (a = 2.711, c = 4.276 Å), and is 6.4 Å thick, with its lowest 50% of atoms held. In rev-vdW-DF2's tests of this slab with Cl, CO and an adatom, a finer k-mesh than the energies' moved an energy of adsorption by up to 0.01 eV (0.5%), a wider cell (where the site was the same) by 0.01 eV (0.6%), and more held layers by 0.07 eV (3.3%), where the percentages are of those energies' mean size.", "method": "Plane-wave PAW DFT. rev-vdW-DF2 made the structures and vibrations, from starts that learned potentials proposed, and r²SCAN+rVV10, optB88-vdW and RPBE are single points on those structures. optB88-vdW is close kin to rev-vdW-DF2, so their agreement shows little, and RPBE has no dispersion, so it binds large fragments too weakly. A star marks what is adsorbed. Each fragment is alone in its cell on a clean face, where a film that grows is crowded and rough. Energies are electronic, with no zero-point energy unless they say so. The slab is Ru64, with its lowest 32 atoms held, in a cell of 1.02 nm² by 25 Å, with a dipole correction. Its k-mesh is 2×2 shifted for structures and 3×3 shifted for energies, which are extrapolated from a Gaussian smearing of 0.2 eV. Each energy had a search for lower electronic states. rev-vdW-DF2's also tested for a magnet, and the other methods have spin only where it found one. Free molecules and solids were relaxed in rev-vdW-DF2 too, in cells and meshes of their own, and each method has one cutoff for them and the slab. Atoms count as bonded within 1.22 times the sum of their covalent radii plus 0.1 Å, and hollows of different stacking aren't told apart. Wavenumbers are with the slab held still, so by the reduced mass the stretch of a bond to one of its atoms is too low, by up to about half where that atom is much the lighter.", "search": "The learned potential PET-MAD relaxed 112 starts, which were made by docking it at random sites. It then tried 96 changes to the lowest. Another learned potential relaxed 144 more starts. DFT relaxed 5 of the proposed structures.", "known_errors": ["Against 9 binding energies of H, O and small molecules on Ru, Rh and Ir, derived from measurements, the mean absolute error was 0.33 eV (29% of the mean size) in rev-vdW-DF2, 0.49 (43%) in r²SCAN+rVV10, 0.33 (29%) in optB88-vdW and 0.29 (25%) in RPBE. In rev-vdW-DF2, all of them were too strong. RPBE's error is mostly that of NH₃ and two alkanes, which it binds too weakly or not at all. In rev-vdW-DF2, 7 differences between them of over 0.2 eV (0.61 on average) were 25% off, and 100% had the right sign. So rev-vdW-DF2 missed our pass mark (0.2 eV and 25%, with differences under 50% off and 85% right in sign). Trends between faces are barely tested. No measured case had a halogen, a precursor or a large ligand, or was on Mo or a compound.", "A random 75 early fragments were searched again, about three times as hard and from another seed. In rev-vdW-DF2 that found a state over 0.1 eV lower (3% of a mean formation energy) in 6 of them, by at most 0.8 eV. The larger ones among them had had about 50 to 65 starts on PET-MAD, where later ones have 112."], "first_starts_that_became_something_else_on_PET-MAD": {"CH3C(C)C(CH3)O* + CH*": 10, "CH3C(C)CHC(CH3)O*": 8, "cyclo[C(C(C)(CH3))(CH3)CHO]*": 8, "CH3C(C)C(CH3)CHO*": 3, "others": 5}, "formation_energy_eV": {"reaction": "6 CH4(g) + H2O(g) → CH3C(C)C(CH)(CH3)O* + 9.5 H2(g)", "rev-vdW-DF2": 4.86, "r²SCAN+rVV10": 5.37, "optB88-vdW": 4.97, "RPBE": 7.46, "range": "2.60 eV, 46% of their mean size (0.51 eV without RPBE)", "signs": "agree"}, "in_rev-vdW-DF2": {"bonded": "C to 3 Ru (×2); C to 1 Ru; O to 2 Ru", "bonds_to_the_slab_Å": {"C1–Ru(s)": [2.0, 2.02, 2.09], "C2–Ru(s)": [2.26], "C8–Ru(s)": [2.06, 2.08, 2.38], "O14–Ru(s)": [2.04, 2.34]}, "own_bonds_Å": {"C1–C2": 1.42, "C2–C3": 1.5, "C2–C7": 1.54, "C7–C8": 1.56, "C7–C10": 1.51, "C7–O14": 1.49}, "bader_charge_e": -1.29, "bader_charges_e": {"C1": -0.48, "C2": -0.08, "C3": 0.03, "C7": 0.42, "C8": -0.42, "C10": 0.03, "O14": -0.9}, "work_function_eV": {"clean": 5.3, "with_it": 4.61}, "d_band_centre_of_the_bonded_atoms_when_clean_eV": -1.46, "largest_move_of_a_slab_atom_Å": 0.13, "wavenumbers_cm-1": "100 129 146 228 239 266 282 284 315 363 459 473 496 538 554 578 592 672 679 735 849 958 988 1006 1042 1091 1117 1198 1324 1344 1350 1410 1424 1426 1440 2663 2910 2943 2970 2994 3015 3025", "poses_and_their_eV_above_it_on_the_structures_mesh": [["C to 3 Ru (×2); C to 1 Ru; O to 2 Ru", 0.0], ["C to 3 Ru (×2); C to 1 Ru; H to 1 Ru; O to 2 Ru", 0.06], ["C to 3 Ru; C to 1 Ru; C to 2 Ru; O to 2 Ru", 0.2], ["C to 3 Ru; C to 1 Ru; C to 2 Ru; O to 1 Ru", 0.32]], "structure_Å": "C1 0.00 0.00 1.31; C2 1.10 -0.28 2.16; C3 1.14 -1.42 3.14; H4 0.49 -2.25 2.80; H5 2.17 -1.81 3.26; H6 0.78 -1.10 4.14; C7 2.01 0.93 2.40; C8 1.45 2.09 1.52; H9 1.44 3.07 2.08; C10 2.23 1.30 3.86; H11 2.74 0.49 4.39; H12 2.86 2.20 3.92; H13 1.27 1.50 4.35; O14 3.36 0.69 1.81; Ru(s) -1.39 -0.79 0.10; Ru(s) 1.40 -0.80 -0.01; Ru(s) 0.01 1.63 0.12; Ru(s) 1.39 3.95 0.03; Ru(s) 2.85 1.60 0.05; Ru(s) 4.04 -0.72 0.07"}, "run_times": ["a search for a fragment's poses with the learned potential PET-MAD (78 atoms): 435 s on 16 vCPUs (AMD EPYC).", "relaxations with a learned potential, and not DFT (78 atoms): 22 s on one shared H100.", "rev-vdW-DF2 relaxation of a slab, 6 runs (64 to 78 atoms): 29 to 103 s each on 16 vCPUs (AMD EPYC).", "rev-vdW-DF2 single point on a slab, with a search for lower electronic states, 3 runs (64 to 78 atoms): 18 to 346 s each on 16 vCPUs (AMD EPYC).", "r²SCAN+rVV10 single point on a slab, with a search for lower electronic states, 2 runs (64 to 78 atoms): 115 to 176 s each on 16 vCPUs (AMD EPYC).", "optB88-vdW single point on a slab, with a search for lower electronic states, 2 runs (64 to 78 atoms): 35 to 49 s each on 16 vCPUs (AMD EPYC).", "RPBE single point on a slab, with a search for lower electronic states, 2 runs (64 to 78 atoms): 31 to 37 s each on 16 vCPUs (AMD EPYC).", "rev-vdW-DF2 force constants of an adsorbate by finite differences in the DFT code, 3 runs (78 atoms): 283 to 508 s each on 16 vCPUs (AMD EPYC)."]}